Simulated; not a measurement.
{"formula": "NaNdCu2F8", "space_group": "I422", "property": "magnetic ground state among collinear orders", "method": {"name": "r²SCAN", "program": "our DFT code", "known_error": "On insulators without a U in our tests, it told rightly whether a magnet has a net moment or is an antiferromagnet in 124 of 135, missed measured ordered moments by 0.4 μB on average, and gave an order to 9 of 22 that really have none. Its competing phases and elements may have used any of our builds. Put on one zero, their energies agreed within 0.13 meV per atom in nine of ten, but about one magnetic run in fifty ended in another state."}, "notes": ["The moments are spins alone, and a site's is that within a sphere whose radius is about 0.4 of its atom's shortest bond.", "Nd is calculated as trivalent, with its 4f electrons held in the core, so their moment and levels are left out. Its PAW file is pslibrary's, regenerated with an added f projector that was set by agreement with VASP."], "caution": "Some of these results are doubtful; see the notes after them.", "values": {"magnetic_order_without_4f_moments": "antiferromagnetic", "kind_of_order_is_decided_in_this_method": true, "net_moment_without_4f_moments_μB_per_formula_unit": 0.0, "site_moments_without_4f_moments_μB": {"Cu": [0.77, -0.77], "F": [0.06, -0.06]}, "list_of_orders": [{"order": "the ground state's order (spins opposed in none of the Cu–Cu pairs at 3.85 Å and all at 5.22 Å)", "energy_meV_per_magnetic_atom": -1.3}, {"order": "spins opposed in all of the Cu–Cu pairs at 3.85 Å and none at 5.22 Å", "energy_meV_per_magnetic_atom": -1.0}, {"order": "spins opposed in half of the Cu–Cu pairs at 3.85 Å and all at 5.22 Å", "energy_meV_per_magnetic_atom": -0.6}, {"order": "spins opposed in half of the Cu–Cu pairs at 3.85 Å and none at 5.22 Å", "energy_meV_per_magnetic_atom": -0.6}, {"order": "parallel spins", "energy_meV_per_magnetic_atom": 0}]}, "structure": {"cell": {"a": 5.451, "c": 10.431}, "sites": [["Na", "2a", 0, 0, 0], ["Nd", "2b", 0, 0, 0.5], ["Cu", "4d", 0, 0.5, 0.25], ["F", "16k", 0.1723, 0.3199, 0.6239]], "relaxed_in": "r²SCAN", "starting_structure": "a calculated one, made by putting other elements into a structure from the Materials Project or the Crystallography Open Database and relaxing it with the learned potential PET-OMat"}, "ground_state": {"method": "r²SCAN", "program": "our DFT code", "energy_above_hull_meV_per_atom": 4}, "notes_on_the_results": {"notes": ["By their coarse meshes of k-points, the list's energies can be several meV off.", "Spins are parallel out to 3.85 Å, and opposed in all of the Cu–Cu pairs at 5.22 Å and in none at 5.45 Å. The spins form alternating (001) layers, 5.2 Å apart.", "This is the lowest state found from eight collinear starts. The list's distances and energies, per Cu, are from rougher runs with fewer k-points, on the structure relaxed from parallel spins. With the full k-points, and relaxed only where that promised a gain, this state lies 1.3 meV per Cu below parallel spins. Relaxing this order promised next to no gain, so its structure is the one to which the parallel start relaxed. The list leaves out further states, from −0.6 up.", "Without a U, the gap in r²SCAN of a compound with moments on an open d shell can be several times too narrow."]}}